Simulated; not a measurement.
{"material": "TaNi₂Ga on SiGe(110)", "family": "metallic compounds on silicon and germanium", "design": {"semiconductor": "SiGe", "face": "(110)", "contact": "TaNi2Ga"}, "name": "TaNi₂Ga on SiGe(110)", "semiconductor": "SiGe", "semiconductor_face": "(110)", "contact": "TaNi2Ga", "contact_structure": "relaxed from COD 1522471", "contact_space_group": "Fm-3m", "spin": "none, so any magnetic order is left out", "terminating_element": null, "segregated_element": null, "method": "Periodic cells of alternating semiconductor and contact, each with two interfaces and its own orientation of the contact, which takes the strain. The learned potential PET-MAD chose each cell's endings and arrangement. Our DFT code then relaxed all but the semiconductor's middle in r²SCAN (PAW, 480 eV). A barrier joins r²SCAN's Fermi level to the bulk's HSE06 band edges through the electrostatic potential in that middle, with spin–orbit coupling in the valence edge. It and the interface energy are means of the cell's two interfaces. The interface energy is against the bulk semiconductor and the strained contact, whose strain energy is the learned potential's, at the chemical potentials given, which are in the middle of any range that is left free, and against the pure element for any added atoms. That with no reservoir has each cell at the potentials that favour it least, of those that the two crystals allow. A relaxation has settled once its forces are under 0.12 eV/Å and the next step promises under 0.03 eV, or once they are under 0.35 eV/Å and two steps have gained under 0.03 eV.", "check_against_measurements": {"summary": "This method failed its comparison with measurements on such contacts. Against published barriers of 12 compound contacts on Si and Ge, half of them sputtered nitrides and most with one reading, it was 0.30 eV off (root mean square). The difference between two contacts was 0.36 eV off, which is worse than the 0.26 eV of predicting none, and had the right sign in only 7 of 18 pairs that differ by 0.2 eV or more. Three of the nitrides, including the worst miss, had an amorphous layer at the interface, which the calculation lacks, but it fails without them too. SiGe and interface energies are unchecked. So these values are this method's, and aren't known to be a real contact's.", "properties": {}}, "notes": ["every interface is clean and at 0 K; the search lets the outer 3 to 4 Å of each crystal mix, which for a reactive metal can take up most or all of the contact, as that may be only 11 Å thick", "the search is short and can miss the lowest arrangement, and the barriers have no image lowering or band bending", "the k-mesh is shifted to leave out the zone's centre, so states at a band's very edge aren't sampled; a negative barrier means that the Fermi level lies in the band, and its size is rough", "VASP supplied the band edges' small steps from the k-mesh to the true extrema, and the spin–orbit shift", "SiGe is an ordered crystal, which stands for the alloy with equal parts"], "caution": "Some of these results are doubtful; see the notes after them.", "electron_barrier_eV": 0.64, "hole_barrier_eV": 0.4, "hse06_band_gap_eV": 1.03, "interface_energy_J_per_m2": 0.62, "interface_energy_with_no_reservoir_J_per_m2": 1.2, "values_are": "means over the cells", "cells_without_a_result": 0, "barrier_standard_error_eV": 0.1, "barrier_standard_error_is": "from the 0.14 eV by which such a contact's cells usually scatter", "chemical_potentials_against_the_elements_eV": {"Si": 0.01, "Ge": 0.01, "Ta": -0.49, "Ni": -0.24, "Ga": -0.49}, "cells": [{"contact_face": "(100)", "contact_strains_percent": [-0.7, -6.4], "area_angstrom2": 65.2, "formula": "Ga16Ge37Ni43Si39Ta16", "electron_barrier_eV": 0.58, "hole_barrier_eV": 0.45, "interface_energy_J_per_m2": 0.57, "depth_of_the_deepest_atom_whose_bonding_differs_from_the_bulks_angstrom": 5.9, "k_mesh": [6, 2, 1], "largest_force_eV_per_angstrom": 0.099, "relaxation_settled": true, "thickest_mixed_layer_angstrom": 3.2, "contact_atoms": 75, "contact_atoms_over_3.6_angstrom_from_the_semiconductors": 42, "structure_from_the_learned_potential": {"lattice_angstrom": [[0.0, 5.545, 0.0], [-11.762, 0.0, 0.0], [-5.507, 2.223, 38.071]], "species": ["Ni", "Ni", "Ni", "Ni", "Ni", "Ni", "Ni", "Ni", "Ga", "Ga", "Ga", "Ta", "Ta", "Ga", "Ta", "Ta", "Ni", "Ni", "Ni", "Ni", "Ni", "Ni", "Si", "Ni", "Ni", "Ni", "Si", "Ge", "Ge", "Ge", "Si", "Si", "Ge", "Si", "Si", "Si", "Ge", "Ge", "Si", "Ge", "Ge", "Ge", "Si", "Si", "Si", "Si", "Si", "Ge", "Ge", "Ge", "Si", "Si", "Si", "Ge", "Ge", "Ge", "Si", "Si", "Si", "Ge", "Ge", "Ge", "Si", "Si", "Si", "Ge", "Ge", "Ge", "Si", "Si", "Si", "Ge", "Ge", "Ge", "Si", "Si", "Si", "Ge", "Ge", "Ge", "Si", "Si", "Si", "Ge", "Ge", "Ge", "Si", "Si", "Ge", "Ge", "Si", "Ge", "Ni", "Ge", "Ni", "Ge", "Ge", "Si", "Si", "Ge", "Si", "Si", "Si", "Ni", "Ni", "Ni", "Ni", "Ni", "Ni", "Ni", "Ni", "Ta", "Ta", "Ta", "Ga", "Ta", "Ga", "Ga", "Ga", "Ni", "Ni", "Ni", "Ni", "Ni", "Ni", "Ni", "Ni", "Ga", "Ga", "Ga", "Ga", "Ta", "Ta", "Ta", "Ta", "Ni", "Ni", "Ni", "Ni", "Ni", "Ni", "Ni", "Ni", "Ga", "Ga", "Ga", "Ga", "Ta", "Ta", "Ta", "Ta"], "cartesian_positions_angstrom": [[-8.428, 3.518, -16.972], [-11.256, 3.507, -16.923], [-11.305, 0.832, -16.896], [-8.38, 0.85, -16.961], [-2.526, 3.5, -16.611], [-5.27, 3.51, -16.521], [-2.464, 0.713, -16.527], [-5.335, 0.704, -16.452], [-9.819, 5.07, -15.602], [-6.962, 2.069, -15.247], [-0.898, 2.073, -15.236], [-0.82, 4.78, -15.136], [-7.064, 4.782, -15.166], [-3.869, 4.906, -15.035], [-9.805, 2.343, -15.134], [-3.884, 2.13, -14.9], [-8.539, 0.585, -13.642], [-11.074, 0.587, -13.643], [-5.761, 0.7, -13.523], [-2.419, 3.716, -13.367], [-5.42, 3.697, -13.454], [-2.066, 0.712, -13.479], [-9.812, 4.237, -13.26], [-7.902, 2.89, -13.15], [-11.72, 2.879, -13.132], [-3.928, 2.012, -12.408], [-9.804, 1.998, -12.219], [-3.934, 5.123, -12.198], [-7.219, 4.848, -12.113], [-0.596, 4.849, -12.085], [-6.168, 2.254, -11.887], [-1.684, 2.254, -11.839], [-9.792, 1.275, -9.912], [-3.921, 0.055, -9.81], [-7.758, 5.521, -9.83], [-0.06, 5.519, -9.81], [-5.876, 1.444, -9.662], [-1.953, 1.423, -9.633], [-9.793, 2.708, -7.945], [-3.92, 4.195, -7.842], [-7.856, 4.127, -7.879], [-11.734, 4.117, -7.87], [-5.872, 2.826, -7.766], [-1.966, 2.827, -7.757], [0.022, -0.012, -5.904], [-7.857, -0.013, -5.905], [-3.921, 0.016, -5.872], [-1.948, 1.375, -5.858], [-9.795, 1.397, -5.911], [-5.888, 1.377, -5.862], [-9.802, 2.772, -3.921], [-5.881, 2.772, -3.921], [-1.96, 2.772, -3.921], [0.0, 4.158, -3.921], [-7.841, 4.158, -3.921], [-3.921, 4.158, -3.921], [-7.841, 0.0, -1.96], [-3.921, 0.0, -1.96], [0.0, 0.0, -1.96], [-9.802, 1.386, -1.96], [-5.881, 1.386, -1.96], [-1.96, 1.386, -1.96], [-5.881, 2.772, 0.0], [-1.96, 2.772, 0.0], [-9.802, 2.772, 0.0], [-7.841, 4.158, 0.0], [-3.921, 4.158, 0.0], [0.0, 4.158, 0.0], [-3.921, 0.0, 1.96], [0.0, 0.0, 1.96], [-7.841, 0.0, 1.96], [-5.881, 1.386, 1.96], [-1.96, 1.386, 1.96], [-9.802, 1.386, 1.96], [-1.96, 2.772, 3.921], [-9.802, 2.772, 3.921], [-5.881, 2.772, 3.921], [-3.921, 4.158, 3.921], [0.0, 4.158, 3.921], [-7.841, 4.158, 3.921], [0.03, -0.09, 5.933], [-7.848, 0.03, 5.876], [-3.928, 0.028, 5.942], [-1.91, 1.304, 5.839], [-9.803, 1.402, 5.855], [-5.918, 1.443, 5.89], [-9.859, 2.53, 8.0], [-6.159, 2.921, 7.804], [-0.103, 3.975, 7.921], [-4.008, 4.089, 7.849], [-2.166, 2.438, 7.918], [-8.026, 4.93, 8.181], [-4.336, 1.498, 8.14], [-10.369, 0.332, 8.971], [-7.948, 2.933, 9.274], [-6.366, 0.983, 9.431], [-0.956, 1.639, 9.946], [-3.711, 1.606, 10.374], [-0.587, 4.46, 10.409], [-3.674, 4.518, 10.264], [-9.14, 1.464, 10.715], [-6.655, 4.223, 10.788], [-9.007, 3.696, 11.372], [-2.124, 0.238, 11.531], [-7.12, 2.148, 11.466], [-5.289, 0.319, 11.562], [-11.178, 2.781, 11.496], [-2.159, 3.039, 11.558], [-4.83, 3.094, 11.757], [-10.532, 5.385, 11.438], [-8.011, 5.555, 12.193], [-3.518, 1.59, 13.334], [-0.605, 4.391, 13.302], [-9.521, 1.74, 13.369], [-0.652, 1.612, 13.351], [-6.47, 4.186, 13.548], [-3.489, 4.387, 13.355], [-6.428, 1.467, 13.602], [-9.563, 4.463, 13.707], [-11.018, 5.847, 15.021], [-4.855, 5.686, 14.988], [-2.1, 5.748, 14.986], [-4.785, 2.96, 15.044], [-8.058, 5.804, 14.998], [-2.093, 3.007, 14.945], [-11.014, 3.018, 15.077], [-8.088, 2.963, 15.081], [-0.633, 4.402, 16.596], [-9.493, 1.611, 16.597], [-6.503, 4.379, 16.482], [-3.533, 1.582, 16.677], [-3.485, 4.364, 16.702], [-0.685, 1.63, 16.593], [-9.481, 4.404, 16.646], [-6.474, 1.603, 16.487], [-10.94, 5.83, 18.166], [-7.936, 2.95, 18.097], [-5.223, 5.726, 18.17], [-1.898, 3.033, 18.322], [-1.908, 5.758, 18.322], [-10.934, 2.97, 18.175], [-7.931, 5.809, 18.118], [-5.23, 3.031, 18.155], [-0.507, 1.618, 19.887], [-9.421, 4.36, 19.798], [-6.574, 1.602, 19.806], [-3.615, 4.381, 19.604], [-3.606, 1.626, 19.566], [-0.432, 4.397, 19.863], [-9.427, 1.608, 19.807], [-6.64, 4.369, 19.78]]}, "structure_relaxed_in_r2scan": {"lattice_angstrom": [[0.0, 5.545, 0.0], [-11.762, 0.0, 0.0], [-5.49, 2.256, 38.068]], "species": ["Ni", "Ni", "Ni", "Ni", "Ni", "Ni", "Ni", "Ni", "Ga", "Ga", "Ga", "Ta", "Ta", "Ga", "Ta", "Ta", "Ni", "Ni", "Ni", "Ni", "Ni", "Ni", "Si", "Ni", "Ni", "Ni", "Si", "Ge", "Ge", "Ge", "Si", "Si", "Ge", "Si", "Si", "Si", "Ge", "Ge", "Si", "Ge", "Ge", "Ge", "Si", "Si", "Si", "Si", "Si", "Ge", "Ge", "Ge", "Si", "Si", "Si", "Ge", "Ge", "Ge", "Si", "Si", "Si", "Ge", "Ge", "Ge", "Si", "Si", "Si", "Ge", "Ge", "Ge", "Si", "Si", "Si", "Ge", "Ge", "Ge", "Si", "Si", "Si", "Ge", "Ge", "Ge", "Si", "Si", "Si", "Ge", "Ge", "Ge", "Si", "Si", "Ge", "Ge", "Si", "Ge", "Ni", "Ge", "Ni", "Ge", "Ge", "Si", "Si", "Ge", "Si", "Si", "Si", "Ni", "Ni", "Ni", "Ni", "Ni", "Ni", "Ni", "Ni", "Ta", "Ta", "Ta", "Ga", "Ta", "Ga", "Ga", "Ga", "Ni", "Ni", "Ni", "Ni", "Ni", "Ni", "Ni", "Ni", "Ga", "Ga", "Ga", "Ga", "Ta", "Ta", "Ta", "Ta", "Ni", "Ni", "Ni", "Ni", "Ni", "Ni", "Ni", "Ni", "Ga", "Ga", "Ga", "Ga", "Ta", "Ta", "Ta", "Ta"], "cartesian_positions_angstrom": [[-8.385, 3.495, -16.916], [-11.32, 3.484, -16.88], [-11.35, 0.797, -16.845], [-8.355, 0.82, -16.895], [-2.478, 3.463, -16.616], [-5.296, 3.47, -16.486], [-2.418, 0.717, -16.562], [-5.37, 0.701, -16.442], [-9.827, 5.05, -15.538], [-6.961, 2.046, -15.184], [-0.917, 2.053, -15.153], [-0.837, 4.766, -15.107], [-7.068, 4.757, -15.121], [-3.853, 4.882, -15.057], [-9.819, 2.304, -15.132], [-3.87, 2.093, -14.877], [-8.546, 0.552, -13.601], [-11.076, 0.547, -13.6], [-5.768, 0.665, -13.486], [-2.446, 3.724, -13.337], [-5.396, 3.695, -13.436], [-2.065, 0.67, -13.418], [-9.809, 4.212, -13.229], [-7.929, 2.882, -13.118], [-11.696, 2.878, -13.093], [-3.929, 1.989, -12.436], [-9.811, 1.964, -12.204], [-3.949, 5.111, -12.161], [-7.206, 4.81, -12.098], [-0.618, 4.81, -12.06], [-6.164, 2.253, -11.882], [-1.693, 2.258, -11.828], [-9.799, 1.276, -9.892], [-3.931, 0.069, -9.78], [-7.747, 5.53, -9.818], [-0.081, 5.524, -9.791], [-5.876, 1.46, -9.653], [-1.966, 1.434, -9.622], [-9.796, 2.702, -7.917], [-3.924, 4.191, -7.838], [-7.854, 4.123, -7.877], [-11.746, 4.109, -7.865], [-5.873, 2.822, -7.749], [-1.976, 2.821, -7.738], [0.021, -0.018, -5.902], [-7.862, -0.016, -5.904], [-3.922, 0.012, -5.872], [-1.95, 1.366, -5.852], [-9.8, 1.386, -5.897], [-5.892, 1.37, -5.858], [-9.802, 2.772, -3.921], [-5.881, 2.772, -3.921], [-1.96, 2.772, -3.921], [0.0, 4.158, -3.921], [-7.841, 4.158, -3.921], [-3.921, 4.158, -3.921], [-7.841, 0.0, -1.96], [-3.921, 0.0, -1.96], [0.0, 0.0, -1.96], [-9.802, 1.386, -1.96], [-5.881, 1.386, -1.96], [-1.96, 1.386, -1.96], [-5.881, 2.772, 0.0], [-1.96, 2.772, 0.0], [-9.802, 2.772, 0.0], [-7.841, 4.158, 0.0], [-3.921, 4.158, 0.0], [0.0, 4.158, 0.0], [-3.921, 0.0, 1.96], [0.0, 0.0, 1.96], [-7.841, 0.0, 1.96], [-5.881, 1.386, 1.96], [-1.96, 1.386, 1.96], [-9.802, 1.386, 1.96], [-1.96, 2.772, 3.921], [-9.802, 2.772, 3.921], [-5.881, 2.772, 3.921], [-3.921, 4.158, 3.921], [0.0, 4.158, 3.921], [-7.841, 4.158, 3.921], [0.02, -0.08, 5.938], [-7.834, 0.04, 5.86], [-3.92, 0.011, 5.916], [-1.917, 1.314, 5.849], [-9.801, 1.422, 5.874], [-5.902, 1.448, 5.881], [-9.86, 2.565, 8.014], [-6.108, 2.904, 7.797], [-0.108, 4.007, 7.953], [-3.972, 4.078, 7.827], [-2.126, 2.414, 7.947], [-8.006, 4.95, 8.168], [-4.294, 1.515, 8.198], [-10.278, 0.341, 8.935], [-7.931, 2.95, 9.274], [-6.359, 0.973, 9.387], [-0.88, 1.615, 9.995], [-3.669, 1.605, 10.381], [-0.585, 4.484, 10.412], [-3.66, 4.527, 10.233], [-9.107, 1.489, 10.741], [-6.613, 4.237, 10.794], [-8.939, 3.71, 11.38], [-2.148, 0.225, 11.557], [-7.057, 2.143, 11.412], [-5.253, 0.331, 11.516], [-11.109, 2.828, 11.451], [-2.162, 3.051, 11.553], [-4.793, 3.099, 11.725], [-10.496, 5.404, 11.403], [-7.978, 5.572, 12.187], [-3.517, 1.597, 13.351], [-0.571, 4.407, 13.261], [-9.479, 1.761, 13.382], [-0.607, 1.622, 13.259], [-6.441, 4.185, 13.526], [-3.5, 4.388, 13.381], [-6.399, 1.471, 13.569], [-9.53, 4.48, 13.673], [-11.011, 5.855, 14.984], [-4.906, 5.706, 15.013], [-2.025, 5.771, 14.952], [-4.859, 2.93, 15.086], [-7.995, 5.796, 14.987], [-2.014, 2.992, 14.899], [-11.037, 3.03, 15.026], [-7.997, 2.965, 15.067], [-0.605, 4.407, 16.622], [-9.482, 1.612, 16.554], [-6.495, 4.376, 16.547], [-3.479, 1.588, 16.635], [-3.442, 4.372, 16.626], [-0.633, 1.63, 16.627], [-9.475, 4.389, 16.579], [-6.498, 1.594, 16.568], [-10.853, 5.799, 18.169], [-8.015, 2.976, 18.123], [-5.072, 5.746, 18.116], [-1.967, 3.018, 18.302], [-1.964, 5.766, 18.299], [-10.864, 2.995, 18.179], [-8.025, 5.774, 18.145], [-5.076, 3.0, 18.106], [-0.502, 1.623, 19.856], [-9.405, 4.365, 19.853], [-6.558, 1.604, 19.745], [-3.588, 4.377, 19.658], [-3.59, 1.615, 19.65], [-0.455, 4.398, 19.829], [-9.426, 1.607, 19.843], [-6.564, 4.373, 19.708]]}}, {"contact_face": "(100)", "contact_strains_percent": [4.7, -1.3], "area_angstrom2": 108.7, "formula": "Ga24Ge65Ni61Si66Ta24", "electron_barrier_eV": 0.7, "hole_barrier_eV": 0.34, "interface_energy_J_per_m2": 0.66, "k_mesh": [4, 2, 1], "largest_force_eV_per_angstrom": 0.113, "relaxation_settled": true, "thickest_mixed_layer_angstrom": 0.8, "contact_atoms": 109, "contact_atoms_over_3.6_angstrom_from_the_semiconductors": 61, "structure_from_the_learned_potential": {"lattice_angstrom": [[-7.841, 5.545, 0.0], [-3.921, -11.089, 0.0], [-1.239, 6.606, 38.003]], "species": ["Ni", "Ni", "Ni", "Ni", "Ni", "Ni", "Ni", "Ni", "Ni", "Ni", "Ni", "Ni", "Ga", "Ta", "Ta", "Ga", "Ga", "Ga", "Ga", "Ta", "Ga", "Ta", "Ta", "Ta", "Ni", "Ni", "Ni", "Ni", "Ni", "Ni", "Ni", "Ni", "Si", "Ni", "Si", "Ni", "Si", "Si", "Si", "Ni", "Ni", "Ge", "Ge", "Ge", "Ge", "Si", "Ge", "Si", "Si", "Ge", "Ge", "Ge", "Ge", "Ge", "Si", "Si", "Si", "Ge", "Ge", "Si", "Si", "Si", "Ge", "Si", "Ge", "Si", "Ge", "Si", "Si", "Si", "Si", "Si", "Ge", "Ge", "Ge", "Ge", "Ge", "Si", "Si", "Si", "Si", "Si", "Ge", "Ge", "Ge", "Ge", "Ge", "Si", "Si", "Si", "Si", "Si", "Ge", "Ge", "Ge", "Ge", "Ge", "Si", "Si", "Si", "Si", "Si", "Ge", "Ge", "Ge", "Ge", "Ge", "Si", "Si", "Si", "Si", "Si", "Ge", "Ge", "Ge", "Ge", "Ge", "Si", "Si", "Si", "Si", "Si", "Ge", "Ge", "Ge", "Ge", "Ge", "Si", "Si", "Si", "Si", "Si", "Ge", "Ge", "Ge", "Ge", "Ge", "Ge", "Ge", "Ge", "Ge", "Si", "Si", "Si", "Si", "Ge", "Si", "Ge", "Si", "Si", "Si", "Si", "Ge", "Si", "Ge", "Ge", "Ge", "Ge", "Ge", "Ge", "Ge", "Si", "Si", "Si", "Ni", "Ni", "Ge", "Ni", "Si", "Si", "Ni", "Ni", "Ni", "Ni", "Ni", "Ni", "Ni", "Ni", "Ni", "Ni", "Ta", "Ta", "Ga", "Ga", "Ta", "Ta", "Ga", "Ta", "Ga", "Ta", "Ga", "Ga", "Ni", "Ni", "Ni", "Ni", "Ni", "Ni", "Ni", "Ni", "Ni", "Ni", "Ni", "Ni", "Ta", "Ta", "Ta", "Ta", "Ta", "Ta", "Ga", "Ga", "Ga", "Ga", "Ga", "Ga", "Ni", "Ni", "Ni", "Ni", "Ni", "Ni", "Ni", "Ni", "Ni", "Ni", "Ni", "Ni", "Ta", "Ta", "Ta", "Ta", "Ta", "Ta", "Ga", "Ga", "Ga", "Ga", "Ga", "Ga"], "cartesian_positions_angstrom": [[-5.295, -4.104, -16.295], [-3.07, 1.474, -16.262], [-4.201, -1.587, -16.134], [-7.101, -0.579, -16.138], [-4.297, -10.752, -16.102], [-1.999, -5.169, -15.901], [-6.185, -6.966, -16.179], [-5.877, 2.259, -16.015], [-1.2, -2.201, -16.022], [-7.789, -3.152, -15.837], [-8.999, -6.315, -15.91], [-3.246, -7.533, -15.827], [-5.135, -8.757, -14.857], [-10.018, -4.072, -14.84], [-7.829, 1.354, -14.67], [-7.23, -5.26, -14.756], [-7.09, 4.11, -14.741], [-2.929, -3.141, -14.658], [-5.214, 0.199, -14.687], [-4.224, -5.612, -14.562], [-8.896, -1.384, -14.476], [-2.419, -0.292, -14.499], [-5.822, -2.539, -14.37], [-7.982, -8.132, -14.323], [-4.077, -10.607, -13.367], [-1.925, -4.916, -13.206], [-1.022, -2.245, -13.254], [-9.407, -5.993, -13.251], [-7.977, -3.359, -13.188], [-3.585, -8.023, -13.194], [-5.91, -7.026, -13.154], [-4.196, -3.699, -12.725], [-6.16, -4.788, -12.652], [-7.338, -0.732, -12.439], [-4.097, 0.974, -12.589], [-4.469, -1.22, -12.223], [-7.55, 1.577, -12.165], [-5.542, -9.112, -12.294], [-10.036, -4.026, -12.155], [-5.56, 2.711, -12.073], [-2.163, -0.289, -11.926], [-3.861, -6.043, -11.907], [-9.346, -1.628, -11.748], [-7.313, 4.336, -11.745], [-7.758, -6.786, -11.732], [-6.163, -2.582, -11.626], [-2.559, -2.62, -11.529], [-7.761, 0.05, -10.138], [-3.936, -0.154, -10.117], [-5.762, 1.52, -9.985], [-1.935, 1.326, -9.896], [-9.839, -4.306, -9.752], [-1.913, -4.108, -9.659], [-5.988, -4.032, -9.662], [-7.869, 5.428, -9.664], [-3.971, -5.354, -9.66], [-7.819, -5.574, -9.667], [-7.845, -1.278, -7.986], [-3.909, -1.35, -7.944], [-5.881, -8.371, -7.892], [-5.857, 2.724, -7.876], [-9.779, -2.72, -7.944], [-3.947, -6.948, -7.875], [-1.967, -2.758, -7.73], [-7.826, -6.987, -7.771], [-5.909, -2.659, -7.757], [-7.82, 4.079, -7.732], [-3.914, -0.015, -5.926], [-7.842, -5.534, -5.868], [0.035, 0.02, -5.862], [-3.944, -5.569, -5.891], [-7.852, -0.006, -5.924], [-5.884, -4.144, -5.869], [-5.875, 1.368, -5.894], [-1.981, -4.192, -5.835], [-1.948, 1.37, -5.895], [-9.78, -4.109, -5.931], [-5.881, -8.317, -3.921], [-5.881, -2.772, -3.921], [-9.802, -2.772, -3.921], [-1.96, -2.772, -3.921], [-5.881, 2.772, -3.921], [-3.921, -1.386, -3.921], [-7.841, -6.931, -3.921], [-7.841, 4.158, -3.921], [-3.921, -6.931, -3.921], [-7.841, -1.386, -3.921], [-3.921, -5.545, -1.96], [-3.921, 0.0, -1.96], [-7.841, 0.0, -1.96], [-11.762, -5.545, -1.96], [-7.841, -5.545, -1.96], [-1.96, 1.386, -1.96], [-5.881, -4.158, -1.96], [-9.802, -4.158, -1.96], [-1.96, -4.158, -1.96], [-5.881, 1.386, -1.96], [-1.96, -2.772, 0.0], [-5.881, -8.317, 0.0], [-5.881, 2.772, 0.0], [-9.802, -2.772, 0.0], [-5.881, -2.772, 0.0], [-3.921, -6.931, 0.0], [-3.921, -1.386, 0.0], [-7.841, -1.386, 0.0], [-7.841, 4.158, 0.0], [-7.841, -6.931, 0.0], [-11.762, -5.545, 1.96], [-3.921, -5.545, 1.96], [-7.841, -5.545, 1.96], [-7.841, 0.0, 1.96], [-3.921, 0.0, 1.96], [-1.96, -4.158, 1.96], [-1.96, 1.386, 1.96], [-5.881, 1.386, 1.96], [-9.802, -4.158, 1.96], [-5.881, -4.158, 1.96], [-9.802, -2.772, 3.921], [-1.96, -2.772, 3.921], [-5.881, -2.772, 3.921], [-5.881, 2.772, 3.921], [-5.881, -8.317, 3.921], [-7.841, 4.158, 3.921], [-3.921, -6.931, 3.921], [-7.841, -6.931, 3.921], [-7.841, -1.386, 3.921], [-3.921, -1.386, 3.921], [-7.843, 0.023, 5.846], [-0.008, -0.003, 5.864], [-3.907, -0.006, 5.903], [-7.863, -5.545, 5.895], [-3.926, -5.548, 5.893], [-9.83, -4.145, 5.884], [-1.974, -4.164, 5.88], [-5.887, -4.172, 5.885], [-5.864, 1.391, 5.907], [-1.948, 1.408, 5.926], [-7.864, -1.442, 7.724], [-7.841, 4.091, 7.766], [-7.82, -6.962, 7.84], [-3.91, -1.413, 7.864], [-5.91, -2.763, 7.829], [-9.865, -2.732, 7.839], [-1.947, -2.798, 7.856], [-5.843, -8.27, 7.91], [-3.941, -6.82, 7.94], [-5.863, 2.72, 7.926], [-9.906, -4.348, 9.59], [-0.15, -0.041, 9.651], [-7.836, -0.113, 9.657], [-3.828, 0.058, 9.763], [-7.878, -5.604, 9.815], [-1.818, -4.137, 9.849], [-3.954, -5.269, 9.851], [-5.992, -3.971, 9.898], [-5.875, -9.555, 9.935], [-5.909, 1.339, 9.97], [-7.644, 4.288, 11.695], [-8.025, -7.304, 11.675], [-8.428, -1.182, 11.732], [-2.908, -0.753, 11.852], [-9.687, -4.044, 11.912], [-8.463, 1.816, 12.012], [-6.247, -2.726, 12.059], [-6.131, 2.519, 12.039], [-7.417, -4.943, 12.013], [-4.243, -5.939, 12.08], [-2.642, 1.808, 12.27], [-4.497, -8.456, 12.549], [-4.711, 0.867, 12.708], [-10.375, -1.94, 12.712], [-6.951, 0.23, 12.933], [-9.774, -6.073, 13.096], [-4.76, -1.41, 13.317], [-0.673, 0.364, 13.272], [-1.563, -2.102, 13.346], [-6.226, -6.912, 13.285], [-2.298, -5.011, 13.417], [-8.237, -3.008, 13.323], [-5.401, -4.33, 13.547], [-4.522, 3.044, 14.349], [-2.792, -0.183, 14.552], [-7.567, -5.132, 14.473], [-3.504, -3.218, 14.625], [-10.533, -3.985, 14.469], [-8.228, 1.524, 14.694], [-7.469, 4.21, 14.744], [-4.224, -6.242, 14.759], [-5.61, -8.777, 14.797], [-6.45, -2.32, 14.819], [-9.271, -1.329, 14.788], [-5.607, 0.426, 14.984], [-9.362, -6.045, 15.85], [-1.739, -2.148, 16.011], [-6.678, -6.881, 15.929], [-2.288, -4.942, 16.112], [-8.588, -3.386, 15.957], [-4.363, -1.332, 16.163], [-0.539, 0.542, 16.122], [-5.501, -4.366, 16.076], [-6.281, 2.468, 16.216], [-7.55, -0.442, 16.328], [-3.68, 1.498, 16.298], [-3.531, -8.068, 16.335], [-7.451, 4.231, 17.577], [-5.545, 0.446, 17.72], [-3.612, -3.278, 17.521], [-9.44, -1.483, 17.595], [-7.474, -5.084, 17.508], [-5.595, -8.676, 17.615], [-6.423, -2.33, 17.574], [-4.442, -6.028, 17.582], [-10.263, -4.289, 17.59], [-4.452, 3.358, 17.626], [-2.437, -0.342, 17.499], [-8.331, 1.57, 17.553], [-9.352, -6.06, 19.139], [-3.512, 1.265, 19.004], [-1.73, -2.273, 18.842], [-7.606, -0.39, 19.013], [-5.618, -4.246, 19.024], [-3.58, -7.97, 18.984], [-4.239, -1.3, 18.948], [-2.363, -5.001, 18.859], [-8.191, -3.153, 19.116], [-6.369, -6.74, 19.157], [-0.597, 0.618, 19.07], [-6.372, 2.461, 19.061], [-8.486, 1.556, 20.448], [-6.219, -2.142, 20.377], [-4.337, -5.952, 20.445], [-10.257, -4.095, 20.453], [-4.349, 3.194, 20.518], [-2.482, -0.512, 20.601], [-7.468, -5.033, 20.537], [-5.442, -8.684, 20.516], [-7.478, 4.287, 20.387], [-5.447, 0.577, 20.514], [-3.497, -3.253, 20.415], [-9.376, -1.298, 20.421]]}, "structure_relaxed_in_r2scan": {"lattice_angstrom": [[-7.841, 5.545, 0.0], [-3.921, -11.089, 0.0], [-1.354, 6.52, 37.921]], "species": ["Ni", "Ni", "Ni", "Ni", "Ni", "Ni", "Ni", "Ni", "Ni", "Ni", "Ni", "Ni", "Ga", "Ta", "Ta", "Ga", "Ga", "Ga", "Ga", "Ta", "Ga", "Ta", "Ta", "Ta", "Ni", "Ni", "Ni", "Ni", "Ni", "Ni", "Ni", "Ni", "Si", "Ni", "Si", "Ni", "Si", "Si", "Si", "Ni", "Ni", "Ge", "Ge", "Ge", "Ge", "Si", "Ge", "Si", "Si", "Ge", "Ge", "Ge", "Ge", "Ge", "Si", "Si", "Si", "Ge", "Ge", "Si", "Si", "Si", "Ge", "Si", "Ge", "Si", "Ge", "Si", "Si", "Si", "Si", "Si", "Ge", "Ge", "Ge", "Ge", "Ge", "Si", "Si", "Si", "Si", "Si", "Ge", "Ge", "Ge", "Ge", "Ge", "Si", "Si", "Si", "Si", "Si", "Ge", "Ge", "Ge", "Ge", "Ge", "Si", "Si", "Si", "Si", "Si", "Ge", "Ge", "Ge", "Ge", "Ge", "Si", "Si", "Si", "Si", "Si", "Ge", "Ge", "Ge", "Ge", "Ge", "Si", "Si", "Si", "Si", "Si", "Ge", "Ge", "Ge", "Ge", "Ge", "Si", "Si", "Si", "Si", "Si", "Ge", "Ge", "Ge", "Ge", "Ge", "Ge", "Ge", "Ge", "Ge", "Si", "Si", "Si", "Si", "Ge", "Si", "Ge", "Si", "Si", "Si", "Si", "Ge", "Si", "Ge", "Ge", "Ge", "Ge", "Ge", "Ge", "Ge", "Si", "Si", "Si", "Ni", "Ni", "Ge", "Ni", "Si", "Si", "Ni", "Ni", "Ni", "Ni", "Ni", "Ni", "Ni", "Ni", "Ni", "Ni", "Ta", "Ta", "Ga", "Ga", "Ta", "Ta", "Ga", "Ta", "Ga", "Ta", "Ga", "Ga", "Ni", "Ni", "Ni", "Ni", "Ni", "Ni", "Ni", "Ni", "Ni", "Ni", "Ni", "Ni", "Ta", "Ta", "Ta", "Ta", "Ta", "Ta", "Ga", "Ga", "Ga", "Ga", "Ga", "Ga", "Ni", "Ni", "Ni", "Ni", "Ni", "Ni", "Ni", "Ni", "Ni", "Ni", "Ni", "Ni", "Ta", "Ta", "Ta", "Ta", "Ta", "Ta", "Ga", "Ga", "Ga", "Ga", "Ga", "Ga"], "cartesian_positions_angstrom": [[-5.346, -4.166, -16.283], [-3.124, 1.466, -16.227], [-4.111, -1.414, -16.124], [-7.126, -0.562, -16.09], [-4.302, -10.696, -15.986], [-2.051, -5.112, -15.913], [-6.16, -6.922, -16.15], [-5.94, 2.297, -16.034], [-1.298, -2.107, -15.921], [-7.855, -3.139, -15.906], [-9.072, -6.272, -15.896], [-3.263, -7.558, -15.822], [-5.176, -8.71, -14.806], [-10.048, -4.055, -14.737], [-7.876, 1.407, -14.637], [-7.272, -5.222, -14.765], [-7.13, 4.13, -14.663], [-3.013, -3.11, -14.646], [-5.251, 0.251, -14.69], [-4.248, -5.622, -14.575], [-8.906, -1.359, -14.503], [-2.46, -0.235, -14.442], [-5.864, -2.492, -14.406], [-8.034, -8.123, -14.314], [-4.109, -10.563, -13.29], [-1.962, -4.934, -13.236], [-1.105, -2.206, -13.205], [-9.467, -5.978, -13.188], [-7.991, -3.305, -13.159], [-3.604, -8.012, -13.146], [-5.975, -7.002, -13.139], [-4.231, -3.668, -12.732], [-6.173, -4.758, -12.69], [-7.319, -0.687, -12.418], [-4.16, 1.0, -12.601], [-4.509, -1.183, -12.19], [-7.653, 1.6, -12.117], [-5.567, -9.068, -12.257], [-10.049, -3.99, -12.1], [-5.65, 2.68, -12.074], [-2.266, -0.213, -11.869], [-3.894, -6.003, -11.931], [-9.36, -1.565, -11.783], [-7.367, 4.346, -11.721], [-7.823, -6.815, -11.732], [-6.165, -2.579, -11.634], [-2.627, -2.596, -11.48], [-7.772, 0.034, -10.085], [-3.966, -0.168, -10.076], [-5.786, 1.49, -9.936], [-1.949, 1.33, -9.865], [-9.84, -4.301, -9.72], [-1.934, -4.118, -9.654], [-6.001, -4.023, -9.666], [-7.864, 5.437, -9.632], [-3.99, -5.363, -9.663], [-7.824, -5.577, -9.669], [-7.847, -1.294, -7.953], [-3.917, -1.366, -7.913], [-5.888, -8.367, -7.862], [-5.852, 2.746, -7.853], [-9.79, -2.718, -7.912], [-3.956, -6.948, -7.871], [-1.971, -2.772, -7.719], [-7.822, -6.974, -7.762], [-5.917, -2.682, -7.732], [-7.837, 4.076, -7.713], [-3.914, -0.008, -5.911], [-7.832, -5.529, -5.858], [0.037, 0.02, -5.856], [-3.948, -5.568, -5.884], [-7.859, 0.007, -5.912], [-5.883, -4.153, -5.854], [-5.878, 1.367, -5.887], [-1.992, -4.191, -5.828], [-1.949, 1.362, -5.881], [-9.778, -4.116, -5.918], [-5.881, -8.317, -3.921], [-5.881, -2.772, -3.921], [-9.802, -2.772, -3.921], [-1.96, -2.772, -3.921], [-5.881, 2.772, -3.921], [-3.921, -1.386, -3.921], [-7.841, -6.931, -3.921], [-7.841, 4.158, -3.921], [-3.921, -6.931, -3.921], [-7.841, -1.386, -3.921], [-3.921, -5.545, -1.96], [-3.921, 0.0, -1.96], [-7.841, 0.0, -1.96], [-11.762, -5.545, -1.96], [-7.841, -5.545, -1.96], [-1.96, 1.386, -1.96], [-5.881, -4.158, -1.96], [-9.802, -4.158, -1.96], [-1.96, -4.158, -1.96], [-5.881, 1.386, -1.96], [-1.96, -2.772, 0.0], [-5.881, -8.317, 0.0], [-5.881, 2.772, 0.0], [-9.802, -2.772, 0.0], [-5.881, -2.772, 0.0], [-3.921, -6.931, 0.0], [-3.921, -1.386, 0.0], [-7.841, -1.386, 0.0], [-7.841, 4.158, 0.0], [-7.841, -6.931, 0.0], [-11.762, -5.545, 1.96], [-3.921, -5.545, 1.96], [-7.841, -5.545, 1.96], [-7.841, 0.0, 1.96], [-3.921, 0.0, 1.96], [-1.96, -4.158, 1.96], [-1.96, 1.386, 1.96], [-5.881, 1.386, 1.96], [-9.802, -4.158, 1.96], [-5.881, -4.158, 1.96], [-9.802, -2.772, 3.921], [-1.96, -2.772, 3.921], [-5.881, -2.772, 3.921], [-5.881, 2.772, 3.921], [-5.881, -8.317, 3.921], [-7.841, 4.158, 3.921], [-3.921, -6.931, 3.921], [-7.841, -6.931, 3.921], [-7.841, -1.386, 3.921], [-3.921, -1.386, 3.921], [-7.841, 0.023, 5.847], [0.002, 0.003, 5.856], [-3.909, -0.005, 5.897], [-7.855, -5.531, 5.88], [-3.913, -5.551, 5.885], [-9.824, -4.144, 5.882], [-1.97, -4.174, 5.864], [-5.873, -4.185, 5.865], [-5.864, 1.39, 5.896], [-1.945, 1.398, 5.919], [-7.849, -1.447, 7.719], [-7.843, 4.108, 7.758], [-7.809, -6.944, 7.816], [-3.906, -1.444, 7.834], [-5.911, -2.774, 7.79], [-9.852, -2.728, 7.833], [-1.93, -2.803, 7.817], [-5.843, -8.258, 7.881], [-3.934, -6.816, 7.927], [-5.857, 2.746, 7.885], [-9.89, -4.34, 9.591], [-0.156, -0.02, 9.647], [-7.783, -0.12, 9.652], [-3.808, 0.039, 9.713], [-7.876, -5.618, 9.804], [-1.794, -4.156, 9.807], [-3.969, -5.25, 9.827], [-6.014, -3.942, 9.887], [-5.888, -9.526, 9.919], [-5.868, 1.364, 9.907], [-7.624, 4.319, 11.683], [-8.041, -7.288, 11.669], [-8.518, -1.131, 11.742], [-2.949, -0.707, 11.855], [-9.718, -4.033, 11.909], [-8.5, 1.887, 11.939], [-6.277, -2.722, 12.031], [-6.125, 2.539, 11.96], [-7.471, -4.938, 12.019], [-4.263, -5.904, 12.068], [-2.665, 1.827, 12.263], [-4.537, -8.424, 12.544], [-4.731, 0.911, 12.707], [-10.426, -1.972, 12.684], [-6.971, 0.305, 12.807], [-9.765, -6.033, 13.088], [-4.822, -1.37, 13.263], [-0.686, 0.41, 13.264], [-1.546, -2.036, 13.269], [-6.226, -6.896, 13.274], [-2.232, -5.043, 13.296], [-8.257, -2.978, 13.278], [-5.46, -4.295, 13.52], [-4.523, 3.058, 14.344], [-2.828, -0.17, 14.54], [-7.588, -5.098, 14.495], [-3.505, -3.201, 14.496], [-10.547, -3.996, 14.474], [-8.226, 1.549, 14.597], [-7.453, 4.22, 14.709], [-4.244, -6.176, 14.71], [-5.608, -8.744, 14.776], [-6.497, -2.271, 14.748], [-9.304, -1.328, 14.752], [-5.611, 0.442, 14.929], [-9.375, -6.043, 15.862], [-1.716, -2.116, 15.907], [-6.687, -6.868, 15.933], [-2.282, -4.882, 15.93], [-8.612, -3.319, 16.023], [-4.457, -1.422, 16.084], [-0.62, 0.503, 16.081], [-5.488, -4.265, 16.045], [-6.351, 2.432, 16.193], [-7.553, -0.399, 16.262], [-3.609, 1.542, 16.252], [-3.528, -7.999, 16.28], [-7.495, 4.224, 17.54], [-5.504, 0.467, 17.632], [-3.526, -3.29, 17.453], [-9.494, -1.325, 17.549], [-7.49, -5.061, 17.466], [-5.569, -8.703, 17.573], [-6.5, -2.319, 17.525], [-4.578, -6.03, 17.508], [-10.374, -4.253, 17.542], [-4.531, 3.345, 17.569], [-2.58, -0.388, 17.471], [-8.449, 1.538, 17.509], [-9.367, -6.011, 19.042], [-3.507, 1.385, 19.004], [-1.67, -2.207, 18.862], [-7.524, -0.403, 18.965], [-5.508, -4.177, 18.908], [-3.567, -7.866, 18.965], [-4.44, -1.441, 18.889], [-2.725, -5.106, 19.035], [-8.421, -3.171, 18.97], [-6.546, -6.86, 19.065], [-0.754, 0.502, 19.024], [-6.521, 2.369, 18.984], [-8.603, 1.46, 20.354], [-6.395, -2.242, 20.36], [-4.567, -6.004, 20.466], [-10.399, -4.13, 20.395], [-4.533, 3.198, 20.48], [-2.619, -0.5, 20.52], [-7.477, -5.008, 20.42], [-5.524, -8.72, 20.48], [-7.498, 4.243, 20.383], [-5.514, 0.5, 20.437], [-3.598, -3.235, 20.447], [-9.438, -1.331, 20.407]]}}], "notes_on_the_results": {"notes": ["in 1 of its 2 cells the two crystals have mixed, so the interface isn't abrupt: the barrier there is that of the mixed layer found, and not of the contact's own crystal and face, and the interface energy includes the heat of that reaction, as far as this thin cell and short search let it go", "the search could add or remove atoms at the chemical potentials given, as if from a reservoir, and the interface energy includes what that gained; had the two crystals been their only source, with pure elements left over, the same cells would give 1.20 J/m², or less if those elements reacted in turn"]}, "run_times": ["structure search with the learned potential PET-MAD, 4 runs (101 to 240 atoms): 684 to 1,034 s each on 16 vCPUs (AMD EPYC, Intel Xeon).", "r²SCAN relaxation in our DFT code (151 atoms): 381 s on 16 vCPUs (AMD EPYC).", "r²SCAN single point in our DFT code (151 atoms): 1,470 s on 16 vCPUs (Intel Xeon).", "r²SCAN relaxation in our DFT code (240 atoms): 905 s on 60 vCPUs (AMD EPYC).", "r²SCAN single point in our DFT code (240 atoms): 255 s on 60 vCPUs (Intel Xeon)."]}